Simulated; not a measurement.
{"material": "amorphous SiO₂/largely crystalline HfO₂ with an oxide layer of 75% Mg and 25% Ge", "family": "dipole layers between amorphous silica and largely crystalline hafnia", "design": {"dopant": "Ge", "codopant": "Mg", "share": 75}, "added_cations_1e14_per_cm2": {"Ge": 1.81, "Mg": 5.44}, "method": "Learned potentials made this structure. NEP89 quenched the two films, and PET-MAD relaxed them, and then, with every mass set to 25 u, melted the middle of the stack at 5000 K, held it at 3200 K for 4.5 ps, cooled it to 1400 K in 9 ps and then to 100 K, and relaxed it. r²SCAN at 500 eV (PAW, Γ point, dipole correction) then relaxed it for up to 12 steps, towards 0.12 eV/Å. Atoms tagged 0 stayed where the potentials put them, and those tagged 2 moved as one body. The undoped stacks' and crystalline oxides' values were calculated beforehand in the DFT code, with the same PAW files. A threshold shift is the vacuum step of a blank, which is the same stack with a layer of HfO₂, less this stack's.", "check_against_measurements": "This method missed its check: for six elements, differences between mean shifts were 0.32 V off, where 0.25 was allowed and predicting no change gives 0.44. That supports a large change's direction, and not its size. The other quantities are unchecked. No measured shift was compared for Ge.", "limits": "There is no silicon channel, gate metal or fixed charge, and the layer was put at the interface by hand. The potentials have no explicit long-range electrostatics. PET-MAD's energies favour large dipoles more than r²SCAN's do, so it probably exaggerates differences between layers. The slab's free faces can set its gap. The melt's height is fixed by an assumed volume for each oxide, which the added thickness mostly repeats.", "note": "This is one small glass. Its step scatters from glass to glass by 0.6 to 1.2 V, depending on the layer, so only the mean of many is a prediction. A state's shares are as the DFT code divides it among the atoms, and another division would give other shares.", "zero_of_the_shifts": "The blank only adds HfO₂ to HfO₂, which should shift nothing, yet its vacuum step lies 0.26 ± 0.05 V from that of the stack with no layer, for an unknown cause. So the zero of these shifts is unsure by about that much, and those from the blank were mostly more negative than the measured ones.", "threshold_shift_of_all_cells_V": {"mean": -0.305, "standard_error": 0.086, "cells": 127, "mean_from_the_stack_with_no_layer": -0.042}, "r2SCAN": {"vacuum_step_hafnia_less_silica_eV": -1.64, "slab_gap_eV": 3.515, "highest_filled_state_shares": {"O": 0.94, "Si": 0.05, "Hf": 0.0, "Mg": 0.01, "Ge": 0.0}, "lowest_empty_state_shares": {"O": 0.39, "Si": 0.0, "Hf": 0.6, "Mg": 0.0, "Ge": 0.0}, "threshold_shift_V": 0.12, "largest_force_left_eV_per_angstrom": 0.093, "dopants": {"Ge": {"effective_coordination_number": 4.41, "oxygen_bond_angstrom": 1.791, "share_of_its_oxygens_on_Si": 0.5, "share_of_its_oxygens_on_Hf": 0.62}, "Mg": {"effective_coordination_number": 3.96, "oxygen_bond_angstrom": 2.024, "share_of_its_oxygens_on_Si": 0.77, "share_of_its_oxygens_on_Hf": 0.36}}, "Si_O_Si_bridges": 38, "oxygens_on_one_Si": 21, "O_O_bonds": 0}, "structure_from_the_learned_potentials": {"cell_angstrom": [10.5, 10.5, 29.0], "elements": "O Si O Si O O O Si O O Si Si O O Si Si O Si O Si O O O O O O Si O O Si Si O Si O O O O O O O O O Si O Si Si Si Si O O O O O O O O Si Si O O O O Si Si O O Si O O O O Si O O Hf O Hf O O O O O O O Hf Hf O Hf O O O O O O O O O O O Hf O Hf O O O Hf Hf O Hf O Hf O O O O Hf O O O O O Hf Hf Hf O Hf O Hf O O O O O Hf Hf O Hf Hf Hf O Hf O Hf O O O Mg O O O Mg O O Mg O O Ge Mg O Mg Ge Mg", "tags": "100110101110011100010110001110011100100000011001011110001000101100111110121121111111111222122111222222212111222122212121222111112221211222211122111111111111111111", "positions_angstrom": [[3.814, 0.112, 13.973], [8.084, 5.656, 6.891], [2.458, 1.23, 8.087], [10.009, 4.904, 16.154], [4.123, 6.153, 10.209], [4.621, 7.228, 5.796], [0.976, 0.854, 10.74], [8.967, 0.831, 7.475], [4.061, 7.411, 12.505], [5.909, 7.974, 10.695], [1.548, 2.195, 11.472], [7.81, 8.662, 7.092], [7.625, 8.585, 8.725], [5.957, 5.535, 11.811], [2.342, 7.217, 12.573], [6.584, 9.157, 9.837], [8.011, 5.58, 8.519], [2.859, 3.557, 6.058], [8.404, 7.239, 6.564], [7.6, 5.498, 12.231], [5.014, 1.647, 7.533], [8.457, 6.216, 11.06], [1.794, 1.658, 15.45], [6.356, 9.006, 6.46], [0.539, 3.223, 8.255], [4.599, 8.04, 8.259], [3.912, 1.814, 13.655], [9.401, 4.012, 10.019], [2.134, 8.54, 13.527], [5.016, 5.669, 6.21], [3.93, 6.607, 8.685], [7.236, 10.076, 10.982], [1.233, 7.387, 9.544], [2.307, 2.959, 10.22], [9.648, 1.973, 6.526], [4.716, 5.544, 7.788], [9.729, 9.535, 11.027], [10.43, 6.488, 9.243], [6.643, 5.344, 6.126], [5.637, 10.237, 9.049], [2.336, 6.854, 8.443], [2.965, 3.714, 7.669], [6.07, 1.26, 8.68], [3.104, 3.283, 14.295], [5.039, 6.811, 11.354], [10.417, 3.417, 6.736], [4.815, 8.59, 6.73], [8.812, 10.071, 14.727], [9.85, 0.458, 8.769], [4.693, 9.66, 16.363], [8.599, 9.496, 13.248], [0.551, 3.054, 12.392], [1.782, 7.386, 11.062], [3.967, 4.629, 5.463], [7.546, 1.38, 8.033], [0.984, 8.976, 9.335], [8.568, 10.298, 11.846], [3.644, 0.997, 6.945], [3.87, 9.921, 6.515], [9.304, 4.615, 6.506], [2.573, 1.505, 12.544], [1.226, 3.705, 5.754], [9.148, 5.534, 9.713], [0.648, 0.792, 16.17], [8.76, 9.914, 6.687], [3.258, 1.998, 5.698], [0.182, 10.212, 9.927], [7.735, 6.255, 13.62], [6.277, 2.314, 9.932], [7.747, 3.87, 12.251], [8.779, 1.383, 11.988], [2.073, 2.758, 8.621], [10.438, 1.628, 17.32], [3.215, 9.026, 21.715], [7.465, 7.201, 15.345], [8.415, 7.095, 19.667], [1.462, 7.912, 22.001], [1.318, 7.707, 19.946], [1.455, 0.074, 19.588], [6.987, 4.354, 19.041], [10.187, 4.721, 17.787], [10.299, 0.321, 14.785], [3.299, 9.207, 18.751], [3.736, 6.829, 15.316], [3.322, 0.802, 19.446], [3.076, 3.853, 19.011], [2.427, 7.149, 17.569], [10.213, 10.499, 23.104], [8.462, 4.097, 23.53], [4.961, 4.096, 23.537], [1.801, 5.313, 19.462], [8.464, 1.291, 23.479], [1.465, 9.351, 23.528], [3.205, 2.07, 17.787], [5.277, 0.338, 19.198], [1.638, 2.561, 19.857], [10.212, 9.027, 21.714], [8.461, 9.349, 23.53], [4.962, 6.539, 23.48], [3.214, 5.246, 23.106], [10.21, 1.249, 21.519], [3.215, 10.496, 23.106], [1.46, 6.541, 23.473], [9.758, 9.941, 18.746], [1.459, 1.292, 23.476], [1.12, 9.0, 18.305], [10.34, 6.159, 19.223], [8.688, 8.78, 15.719], [6.713, 10.497, 23.106], [3.215, 3.777, 21.715], [8.461, 2.661, 22.004], [3.002, 4.352, 16.878], [6.709, 3.778, 21.716], [3.214, 1.25, 21.524], [4.963, 9.348, 23.533], [10.29, 1.275, 19.302], [6.707, 6.5, 21.524], [1.345, 9.892, 16.555], [6.71, 9.028, 21.714], [4.658, 2.722, 19.889], [10.212, 6.499, 21.52], [8.461, 7.912, 22.004], [6.711, 5.246, 23.108], [3.196, 6.956, 19.435], [5.134, 7.744, 19.827], [5.352, 9.098, 18.182], [0.963, 5.61, 15.607], [4.179, 8.688, 14.59], [1.465, 4.099, 23.53], [3.214, 6.5, 21.522], [4.966, 1.29, 23.482], [6.057, 8.324, 14.452], [8.464, 6.538, 23.474], [6.2, 0.731, 16.165], [6.591, 6.203, 19.293], [10.214, 3.775, 21.715], [4.963, 7.91, 22.005], [1.464, 2.661, 22.002], [10.214, 5.247, 23.103], [7.044, 9.974, 17.537], [6.637, 2.4, 19.217], [7.748, 0.756, 14.964], [4.962, 2.66, 22.006], [6.711, 1.252, 21.522], [6.588, 2.216, 17.325], [4.639, 1.898, 15.417], [9.23, 2.879, 13.279], [5.146, 2.229, 12.794], [8.716, 5.86, 16.056], [10.258, 7.538, 17.862], [8.263, 2.603, 10.486], [8.55, 2.235, 19.845], [1.966, 5.81, 13.11], [1.817, 10.46, 13.647], [4.443, 5.402, 19.06], [6.616, 7.331, 17.504], [2.53, 6.033, 16.232], [8.539, 8.642, 17.924], [9.984, 3.774, 14.956], [1.302, 4.222, 13.859], [3.163, 2.686, 16.04], [5.803, 3.375, 11.539]]}, "structure_after_r2SCAN": {"cell_angstrom": [10.5, 10.5, 29.0], "elements": "O Si O Si O O O Si O O Si Si O O Si Si O Si O Si O O O O O O Si O O Si Si O Si O O O O O O O O O Si O Si Si Si Si O O O O O O O O Si Si O O O O Si Si O O Si O O O O Si O O Hf O Hf O O O O O O O Hf Hf O Hf O O O O O O O O O O O Hf O Hf O O O Hf Hf O Hf O Hf O O O O Hf O O O O O Hf Hf Hf O Hf O Hf O O O O O Hf Hf O Hf Hf Hf O Hf O Hf O O O Mg O O O Mg O O Mg O O Ge Mg O Mg Ge Mg", "tags": "100110101110011100010110001110011100100000011001011110001000101100111110121121111111111222122111222222212111222122212121222111112221211222211122111111111111111111", "positions_angstrom": [[3.853, -0.098, 13.914], [8.084, 5.656, 6.891], [2.458, 1.23, 8.087], [9.982, 4.626, 16.136], [4.123, 6.116, 10.196], [4.621, 7.228, 5.796], [0.98, 0.785, 10.74], [8.967, 0.831, 7.475], [4.05, 7.28, 12.51], [5.887, 7.938, 10.685], [1.591, 2.099, 11.465], [7.81, 8.662, 7.092], [7.625, 8.585, 8.725], [5.977, 5.478, 11.792], [2.324, 7.073, 12.552], [6.559, 9.133, 9.829], [8.011, 5.58, 8.519], [2.859, 3.557, 6.058], [8.404, 7.239, 6.564], [7.616, 5.412, 12.194], [5.014, 1.647, 7.533], [8.469, 6.175, 11.056], [1.803, 1.315, 15.414], [6.356, 9.006, 6.46], [0.539, 3.223, 8.255], [4.599, 8.04, 8.259], [3.947, 1.622, 13.644], [9.404, 3.99, 10.0], [2.113, 8.36, 13.554], [5.016, 5.669, 6.21], [3.93, 6.607, 8.685], [7.201, 10.036, 10.99], [1.232, 7.384, 9.538], [2.32, 2.906, 10.224], [9.648, 1.973, 6.526], [4.716, 5.544, 7.788], [9.699, 9.485, 10.999], [10.43, 6.488, 9.243], [6.643, 5.344, 6.126], [5.637, 10.237, 9.049], [2.336, 6.854, 8.443], [2.965, 3.714, 7.669], [6.07, 1.26, 8.68], [3.077, 3.047, 14.317], [5.049, 6.749, 11.341], [10.417, 3.417, 6.736], [4.815, 8.59, 6.73], [8.79, 9.805, 14.717], [9.85, 0.458, 8.769], [4.618, 9.387, 16.382], [8.553, 9.346, 13.205], [0.578, 2.93, 12.388], [1.778, 7.347, 11.056], [3.967, 4.629, 5.463], [7.546, 1.38, 8.033], [0.984, 8.976, 9.335], [8.539, 10.215, 11.844], [3.644, 0.997, 6.945], [3.87, 9.921, 6.515], [9.304, 4.615, 6.506], [2.63, 1.362, 12.497], [1.226, 3.705, 5.754], [9.159, 5.515, 9.701], [0.654, 0.468, 16.161], [8.76, 9.914, 6.687], [3.258, 1.998, 5.698], [0.155, 10.186, 9.921], [7.782, 6.095, 13.614], [6.277, 2.293, 9.937], [7.754, 3.782, 12.203], [8.771, 1.295, 11.998], [2.073, 2.758, 8.621], [10.457, 1.3, 17.326], [3.176, 8.59, 21.72], [7.432, 6.928, 15.365], [8.382, 6.718, 19.693], [1.423, 7.476, 22.005], [1.276, 7.33, 19.944], [1.415, -0.302, 19.599], [6.94, 3.985, 19.072], [10.181, 4.392, 17.755], [10.283, 0.02, 14.8], [3.265, 8.838, 18.764], [3.687, 6.586, 15.315], [3.27, 0.449, 19.43], [3.04, 3.5, 19.008], [2.383, 6.794, 17.594], [10.174, 10.063, 23.108], [8.423, 3.661, 23.534], [4.922, 3.66, 23.541], [1.762, 4.939, 19.468], [8.425, 0.855, 23.483], [1.426, 8.915, 23.532], [3.15, 1.747, 17.764], [5.237, -0.017, 19.183], [1.621, 2.164, 19.861], [10.173, 8.591, 21.718], [8.422, 8.913, 23.534], [4.923, 6.104, 23.484], [3.175, 4.81, 23.11], [10.171, 0.814, 21.523], [3.176, 10.06, 23.11], [1.421, 6.105, 23.477], [9.723, 9.601, 18.719], [1.42, 0.856, 23.48], [1.088, 8.647, 18.298], [10.314, 5.809, 19.214], [8.674, 8.483, 15.672], [6.674, 10.061, 23.11], [3.176, 3.341, 21.719], [8.422, 2.225, 22.008], [2.972, 4.058, 16.878], [6.67, 3.342, 21.72], [3.175, 0.814, 21.528], [4.924, 8.912, 23.537], [10.266, 0.912, 19.293], [6.668, 6.064, 21.528], [1.341, 9.572, 16.575], [6.671, 8.592, 21.718], [4.605, 2.332, 19.894], [10.173, 6.063, 21.524], [8.422, 7.476, 22.008], [6.672, 4.81, 23.112], [3.164, 6.591, 19.445], [5.104, 7.374, 19.83], [5.308, 8.748, 18.169], [0.94, 5.34, 15.577], [4.14, 8.457, 14.583], [1.426, 3.663, 23.534], [3.175, 6.064, 21.526], [4.927, 0.855, 23.486], [6.024, 8.077, 14.492], [8.425, 6.102, 23.478], [6.155, 0.419, 16.173], [6.554, 5.837, 19.29], [10.175, 3.339, 21.719], [4.924, 7.474, 22.009], [1.425, 2.225, 22.006], [10.175, 4.811, 23.107], [6.995, 9.626, 17.518], [6.593, 2.027, 19.232], [7.725, 0.467, 15.027], [4.923, 2.224, 22.01], [6.672, 0.816, 21.526], [6.536, 1.886, 17.348], [4.632, 1.646, 15.415], [9.243, 2.772, 13.236], [5.181, 2.109, 12.816], [8.677, 5.57, 16.072], [10.217, 7.192, 17.863], [8.272, 2.567, 10.483], [8.512, 1.835, 19.853], [1.958, 5.643, 13.036], [1.849, 10.299, 13.576], [4.408, 5.038, 19.068], [6.581, 6.996, 17.516], [2.51, 5.733, 16.22], [8.511, 8.309, 17.906], [9.963, 3.51, 14.941], [1.318, 4.063, 13.846], [3.132, 2.394, 16.029], [5.808, 3.287, 11.568]]}, "run_times": ["melt and quench of 2 cells with the learned potential PET-MAD, 64 runs (162 atoms): 1,965 to 5,062 s each on 4 vCPUs (AMD EPYC, Intel Xeon).", "r²SCAN relaxation, 128 runs (162 atoms): 95 to 1,274 s each on 16 vCPUs (AMD EPYC, Intel Xeon).", "HSE06 single point, 3 runs (162 atoms): 422 to 584 s each on 16 vCPUs (AMD EPYC)."]}